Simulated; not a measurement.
{"formula": "Mg2ZnP2", "space_group": "P3m1", "property": "point defect", "of": {"defect": "Zn on Mg's site", "site": ["Mg", "1a", 0, 0, 0]}, "method": {"name": "r²SCAN supercell at one k-point, searched from several starting structures in PBEsol, corrected for its size, and set against HSE06's band edges", "program": "VASP 6.6.1, with our DFT code for the band edges and the permittivity, and pydefect 0.10.1 for the correction"}, "notes": ["An electron that might trap itself beside it wasn't sought. Only the nearest neighbours are listed, so longer bonds may be left out.", "The remaining notes are on the crystal's structure and ground state.", "The gap in r²SCAN is typically 20 to 30% too narrow, by our tests."], "caution": "Some of these results are doubtful; see the notes after them.", "structure": {"cell": {"a": 4.015, "c": 6.551}, "sites": [["Mg", "1a", 0, 0, 0], ["Mg", "1b", "1/3", "2/3", 0.3596], ["Zn", "1c", "2/3", "1/3", 0.7272], ["P", "1a", 0, 0, 0.6099], ["P", "1c", "2/3", "1/3", 0.1335]], "relaxed_in": "r²SCAN", "starting_structure": "a calculated one from the Materials Project"}, "values": {"host_band_gap_eV": 1.65, "stable_charges": [0], "transition_levels": [], "formation_energy_with_fermi_level_at_valence_band_top_eV": {"0": -0.01}, "formation_energy_with_fermi_level_in_mid_gap_eV": -0.01, "growth_for_these_energies": {"favours_the_defect": "most", "chemical_potentials_from_elements_at_0_K_eV": {"Zn": 0.0, "Mg": -0.84}, "in_equilibrium_with": ["the phases into which the crystal would decompose, in its place", "solid Mg₃P₂ from the Materials Project", "solid MgZn₂P₂ (structure by analogy)"]}}, "ground_state": {"method": "r²SCAN", "program": "our DFT code", "energy_above_hull_meV_per_atom": 15, "magnetic_order": "none"}, "notes_on_the_results": {"notes": ["Charges from +2 to −2 were calculated, in a supercell of 50 atoms whose images lie 9.6 Å apart. There, at one mean-value k-point, away from Γ, VASP relaxed 17 defect structures with PBEsol, and then, with r²SCAN, the best at each charge that the defect held. A relaxation stops, often at its first step in the second functional, once it is predicted to gain under 4 meV more in the first or 8 meV in the second, and that gain is counted. One that runs out of steps may have up to 50 meV left. The size correction (after Kumagai and Oba) uses a static permittivity of 22 to 26 by axis. Of two sites it is on the one that is lowest at a charge of 0, by 0.86 eV in PBEsol. Its other charges were started only there, and on another site its levels may differ.", "Aligned by the mean electrostatic potential, HSE06's valence-band top lies 0.27 eV below r²SCAN's, and its conduction-band bottom 0.02 eV above r²SCAN's, whose gap is 1.36 eV with the supercell's settings. Unless it is said below, a deep level stays put while those edges move, so its depth changes by that edge's shift.", "The defect is neutral at every Fermi level, with no level in the gap.", "At a charge of 0, it has 4 P at 2.40 to 2.49 Å and 3 Zn at 2.86 to 2.89 Å, where Mg had 4 P at 2.48 to 2.56 Å and 3 Zn at 2.93 Å.", "These energies put the crystal 15 meV per atom above its competing phases of other formulas, which is within the functional's error, so it is taken as level with them, which narrows the chemical potentials' range or fixes them.", "With the Fermi level at the valence-band top, the formation energy is 1.49 eV at a charge of +2. By these runs that charge is never stable, and in a larger cell the defect may not keep it.", "When neutral it costs about nothing, so it mixes freely with the host."], "on_the_method": {"known_error": "This sort of defect wasn't checked systematically, but donors' levels deeper than 0.1 eV were 0.4 eV from measured ones on average, and anion vacancies' 0.6 eV; formation energies were 0.5 eV off for Schottky and Frenkel pairs, nearly all in halides, and a like calculation of neutral oxygen vacancies was 0.8 eV off."}}, "run_times": {"this_property": ["Our DFT code, r²SCAN single point (5 atoms, 144 k-points): 5 s on 4 vCPUs (AMD EPYC).", "Our DFT code, HSE06 single point with band energies (5 atoms, 196 k-points, bands at 3 k-points): 33 s on 16 vCPUs (AMD EPYC).", "Our DFT code, r²SCAN single point with band energies (5 atoms, 243 k-points, bands at 4 k-points): 6 s on 4 vCPUs (AMD EPYC).", "Our DFT code, r²SCAN DFPT Γ-point phonons, permittivity and Born charges with their ground state (5 atoms, 196 k-points, 600-point k-mesh for the density and further k-points of its own for the field's response): 52 s on 4 vCPUs (AMD EPYC 9R45).", "pydefect, finite-size charge corrections, 14 runs: 2 to 3 s each on 4 vCPUs (AMD EPYC), summing to 38 s.", "Its runs, timed or not, include those on the perfect crystal, and any on an element, but not those behind its hull of competing phases."]}}